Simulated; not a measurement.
{"formula": "Sr(SH)Br", "space_group": "P6_3mc", "property": "relaxed structure and formation energy", "method": {"name": "r²SCAN+rVV10", "program": "dft"}, "notes": ["A learned potential took the relaxation's first steps, and DFT finished it. No distortion of lower symmetry was looked for, except any that an order of spins or orbitals brings, so the crystal may be unstable against one.", "The hull is built from a list of measured and predicted phases of these elements, in the same method. Most of those were relaxed by a learned potential and then loosely by DFT, which in a few left the potential's cell as it was.", "The formation energy leaves out zero-point energy, which matters with so much hydrogen.", "Our list of phases has no other structure of this formula, so none was compared.", "The gap in r²SCAN+rVV10 is typically 20 to 30% too narrow, by our tests."], "caution": "Some of these results are doubtful; see the notes after them.", "values": {"formation_energy_eV_per_atom": -1.561, "energy_above_hull_meV_per_atom": 38, "cohesive_energy_eV_per_atom": 3.77, "band_gap_eV": 4.23, "gap_is_direct": false, "least_direct_gap_eV": 4.32, "density_g_per_cm3": 3.22, "volume_Å3_per_atom": 25.89, "magnetic_order": "none", "dimensions_of_bonding": 3, "is_polar": true, "nearest_neighbours_Å": {"H–S": 1.34, "Sr–S": 2.94, "H–Br": 3.04}, "neighbours": {"Sr": "3 S at 2.94 Å and 4 Br (3 at 3.28 and 1 at 3.35 Å)", "H": "1 S at 1.34 Å, facing 3 Br at 3.04 Å (S–H···Br 113°)", "S": "1 H at 1.34 Å and 3 Sr at 2.94 Å", "Br": "3 H at 3.04 Å (bonded to other atoms) and 4 Sr (3 at 3.28 and 1 at 3.35 Å)"}, "lowest_mixture_of_other_formulas": [{"formula": "Sr(H2S)(SH)2", "space_group": "Pmc2_1", "share_of_atoms": 0.5, "formation_energy_eV_per_atom": -0.759, "structure_is_by_analogy": true}, {"formula": "SrBr2", "space_group": "P4/n", "share_of_atoms": 0.375, "formation_energy_eV_per_atom": -2.424, "structure_is_from": "the Materials Project"}, {"formula": "SrS", "space_group": "Fm-3m", "share_of_atoms": 0.125, "formation_energy_eV_per_atom": -2.489, "structure_is_from": "the Materials Project"}], "energy_above_that_mixture_meV_per_atom": 38}, "structure": {"cell": {"a": 4.869, "c": 10.087}, "sites": [["Sr", "2b", "1/3", "2/3", 0], ["H", "2a", 0, 0, 0.2164], ["S", "2a", 0, 0, 0.0837], ["Br", "2b", "1/3", "2/3", 0.3325]], "relaxed_in": "r²SCAN+rVV10", "before_relaxation": {"source": "a calculated one, made by putting other elements into a structure from the Materials Project or the Crystallography Open Database and relaxing it with the learned potential PET-OMat", "space_group": "P6_3mc", "cell": {"a": 4.667, "c": 12.834}, "sites": [["Sr", "2b", "1/3", "2/3", 0], ["H", "2a", 0, 0, 0.203], ["S", "2a", 0, 0, 0.0979], ["Br", "2b", "1/3", "2/3", 0.3704]]}}, "notes_on_the_results": {"notes": ["The crystal's relaxation moved far from the starting structure.", "Through its 3 S and 4 Br, Sr shares edges with 6 Sr, and corners with 6 Sr.", "The crystal's strongest bonds, judged by their lengths, formed layers before its relaxation, and now form a three-dimensional network. A bond that joins them, Sr–Br, has shortened from 4.75 to 3.35 Å.", "The formation energy is relative to fcc Sr (ferromagnetic in r²SCAN+rVV10, unlike the real metal; the moments lower that metal by about 8 meV per Sr atom), H₂ molecules, orthorhombic S₈ and solid Br₂.", "No moments survive from a start with parallel spins.", "The band gap is indirect, from H to Γ. The least direct gap lies at M."], "on_the_method": {"known_error": "On compounds with a large volume per atom in our tests, it missed measured formation enthalpies by 0.06 eV per atom and volumes by 1.7% on average. Its competing phases and elements may have used any of our builds. Put on one zero, their energies agreed within 0.13 meV per atom in nine of ten, but about one magnetic run in fifty ended in another state."}}, "run_times": {"relaxation_and_ground_state": ["r²SCAN+rVV10 single point, 2 runs (8 atoms): 5 s (256 k-points) and 9 s (50 k-points, spin-polarised) on 4 vCPUs.", "r²SCAN+rVV10 relaxation, 2 runs (8 atoms): 11 s (75 k-points, 2 steps) and 33 s (50 k-points, 11 steps) on 4 vCPUs (Intel Xeon Platinum 8259CL).", "r²SCAN+rVV10 single point with band energies, 2 runs (8 atoms, 75 k-points): 8 s (bands at 22 k-points) and 12 s (bands at 46 k-points) on 4 vCPUs (Intel Xeon 6975P-C).", "Together these used 5.2 vCPU-minutes."]}}